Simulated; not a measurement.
{"material": "amorphous Hf₈₀Y₁₁Ti₉ oxide", "nominal_atomic_percent": {"Hf": 27.16, "O": 66.04, "Ti": 3.06, "Y": 3.74}, "how_its_cells_were_made": "The learned potential PET-MAD-S 1.6 cooled 6 melts of about 101 atoms (starting temperature 4300 to 4500 K) at 94 to 99 K/ps, with its pressure corrected to DFT's, to 45% of their starting temperature, and then to 300 K in a few ps. VASP, in r²SCAN+rVV10 without spin, then relaxed each glass's atoms and volume at 0 K. Springs kept the hot anions from pairing. So fast a quench leaves more disorder than a real glass has, and the composition may really crystallise or unmix.", "cells": 6, "density": {"method": "The volume that VASP's r²SCAN+rVV10 gave after the learned potential's quench.", "known_error": "It was 4% from the measured density (root mean square) in 45 oxide glasses and dense films.", "g_per_cm3": 8.55}, "thermal_conductivity": {"method": "Calculated by the harmonic theory of Allen and Feldman, in r²SCAN+rVV10 without spin, by our plane-wave PAW DFT code. That relaxed each cell's atoms again at its volume, to 0.003 eV/Å, and found its force constants by perturbation theory, at 500 eV and Γ. They were interpolated to 4×4×4 wavevectors, with the long-ranged forces of the Born charges. A mode's diffusivity sums its couplings to the others by the heat flux, and we gave that sum's delta function a Gaussian's standard deviation of 1.1 to 1.2 meV, which is four spacings of the lower half of the modes. The modes have Bose–Einstein statistics, and the structure is frozen at every temperature. Anharmonicity, the long free paths of sound waves, any electrons' heat and a film's interfaces are left out.", "known_error": "It usually reads low, and it failed its check on films. For about 55 bulk oxide glasses at room temperature, it gave a median 0.8 of the measured value, and 0.65 to 1.1 for eight in ten. About a quarter of those were measured as diffusivities, which we multiplied by our own heat capacities. For 19 oxide and nitride films the median was 0.8 too, but that range was 0.5 to 1.6, and it predicted the changes between one laboratory's films no better than assuming none. In–Zn and In–Ga–Zn oxides read 0.45 to 0.75, and no oxide of Hf or Zr could be checked. Other temperatures are nearly unchecked, and the cold values can be much lower still, as Si₃N₄'s was at 100 K.", "numerical_tests": "In tests on three to fourteen oxide cells each, other k-points, a higher cutoff or HSE06 moved the value at 300 K by under 2%. Twice the atoms moved Al₂O₃'s by 2%, and SiO₂'s by −1 ± 8%. VASP's force constants, with our own sum, agreed within 3% in two cells.", "at_300_k_w_per_m_k": 0.845, "its_standard_error_over_the_cells": 0.01, "by_cell_at_300_k_w_per_m_k": {"1": 0.838, "2": 0.85, "3": 0.835, "4": 0.881, "5": 0.867, "6": 0.801}, "thermal_diffusivity_at_300_k_mm2_per_s": 0.333, "by_temperature_w_per_m_k": {"100 K": 0.412, "150 K": 0.571, "200 K": 0.693, "250 K": 0.782, "300 K": 0.845, "400 K": 0.925, "500 K": 0.97, "600 K": 0.996}}, "minimum_thermal_conductivity": {"method": "Cahill and Pohl's formula, for comparison, with the speeds of sound from Voigt's averages of VASP's r²SCAN+rVV10 elastic constants. For those a learned potential proposed how the ions follow a strain.", "known_error": "For about 75 oxides and nitrides, the value at 300 K was a median 1.0 times the measured one, and 0.7 to 1.6 for eight in ten. Such cells' Young's moduli average about a fifth under the measured ones, so the speeds are probably a tenth low.", "longitudinal_and_transverse_speeds_km_per_s": [4.55, 2.37], "at_300_k_w_per_m_k": 0.88, "at_high_temperature_w_per_m_k": 0.97}, "thermodynamics": {"method": "Our harmonic sums over the same r²SCAN+rVV10 modes of our DFT code, at constant volume.", "known_error": "They weren't checked against measurements. They leave out anharmonicity, expansion, the glass transition and the configurational entropy.", "heat_capacity_j_per_g_k": {"100 K": 0.124, "150 K": 0.185, "200 K": 0.234, "250 K": 0.27, "300 K": 0.297, "400 K": 0.33, "500 K": 0.35, "600 K": 0.361}, "vibrational_entropy_at_300_k_j_per_k_and_mole_of_atoms": 20.3, "zero_point_energy_mev_per_atom": 67.5}, "vibrations": {"method": "Our sums over the same harmonic r²SCAN+rVV10 modes and Allen–Feldman diffusivities of our DFT code, with the cells pooled. A participation ratio is 1 where all atoms share a mode's energy equally.", "known_error": "They weren't checked against measurements. In four cells of various glasses, VASP's wavenumbers agreed within about 5 cm⁻¹ (root mean square). So small a cell describes the lowest band poorly, and overstates a localised mode's participation ratio.", "columns": ["per cent of the modes", "their mean diffusivity in mm²/s", "per cent of the conductivity at 300 K", "their mean participation ratio at Γ", "per cent of the infrared intensity at Γ, by the Born charges of every cell"], "by_wavenumber_per_cm": {"0 to 50": [2.0, 0.75, 6.0, 0.19, 0.1], "50 to 100": [7.9, 0.474, 14.7, 0.24, 0.7], "100 to 150": [10.1, 0.383, 14.8, 0.26, 1.5], "150 to 200": [8.9, 0.33, 11.0, 0.33, 3.2], "200 to 250": [8.0, 0.262, 7.5, 0.35, 6.1], "250 to 300": [7.2, 0.266, 6.5, 0.36, 11.6], "300 to 350": [6.8, 0.299, 6.6, 0.35, 14.2], "350 to 400": [6.8, 0.315, 6.5, 0.34, 13.5], "400 to 450": [7.1, 0.314, 6.3, 0.34, 13.9], "450 to 500": [7.3, 0.301, 5.7, 0.34, 9.8], "500 to 550": [6.5, 0.288, 4.5, 0.31, 7.6], "550 to 600": [6.0, 0.283, 3.7, 0.29, 6.7], "600 to 650": [4.1, 0.285, 2.3, 0.27, 4.3], "650 to 700": [3.2, 0.269, 1.5, 0.27, 2.0], "700 to 750": [3.6, 0.252, 1.4, 0.24, 1.9], "750 to 800": [2.6, 0.177, 0.7, 0.16, 1.4], "800 to 850": [1.5, 0.113, 0.2, 0.08, 1.1], "850 to 900": [0.4, 0.057, 0.0, 0.04, 0.5]}}, "dielectric_response": {"method": "Perturbation theory in r²SCAN+rVV10 by our DFT code, on a shifted 2×2×2 mesh, with the ions' part from the harmonic modes at Γ. One soft mode can dominate that part in a cell, so these are medians over every cell.", "known_error": "These weren't themselves checked against measurements. In 356 oxide cells both constants were a median 2% above those of a method in VASP, whose static constant erred by about 25% against measured oxides. That one was 1.6 to 1.8 times too high for five of nine films with much La or Zr, and only 0.4 to 0.6 of the four highest measured constants, those of Nb₂O₅, SrTa₂O₆, LaLuO₃ and a bismuth borate.", "electronic_dielectric_constant": 4.43, "static_dielectric_constant": 20.1, "mean_born_charges_e": {"Hf": 4.97, "O": -2.49, "Ti": 4.73, "Y": 3.96}}, "run_times": ["r²SCAN+rVV10 relaxation, perturbation theory with a field and Allen–Feldman sums in our DFT code, 6 runs (98 to 103 atoms): 756 to 1,112 s each on 16 vCPUs (AMD EPYC)."]}